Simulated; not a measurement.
{"material": "amorphous Al₇₂Zr₂₈ oxide", "nominal_atomic_percent": {"Al": 27.27, "O": 62.12, "Zr": 10.61}, "how_its_cells_were_made": "The learned potential PET-MAD-S 1.6 cooled 6 melts of about 102 atoms (starting temperature 3500 to 4200 K) at 76 to 93 K/ps, with its pressure corrected to DFT's, to 45% of their starting temperature, and then to 300 K in a few ps. VASP, in r²SCAN+rVV10 without spin, then relaxed each glass's atoms and volume at 0 K. Springs kept the hot anions from pairing. So fast a quench leaves more disorder than a real glass has, and the composition may really crystallise or unmix.", "cell": "Number 6 of 6. One cell's values scatter about the glass's.", "atoms_in_the_cell": {"Al": 28, "O": 64, "Zr": 11}, "structure": {"method": "A learned potential's quench, last relaxed in r²SCAN+rVV10 by our DFT code.", "cubic_cell_side_angstrom": 10.723, "positions_angstrom": {"Al": [[8.73, 9.89, 3.51], [10.31, 1.47, 4.48], [3.2, 4.28, 3.41], [1.49, 6.08, 5.76], [4.82, 9.75, 8.57], [7.38, 5.92, 2.37], [2.7, 8.47, 7.1], [2.5, 8.26, 10.42], [10.57, 8.62, 9.31], [7.11, 0.91, 8.05], [9.87, 5.39, 8.0], [0.92, 3.44, 6.27], [4.08, 6.74, 1.85], [7.11, 7.75, 4.69], [8.87, 9.39, 6.55], [2.33, 0.1, 10.46], [4.71, 5.91, 5.81], [7.92, 2.57, 3.09], [0.27, 6.09, 10.33], [5.97, 9.28, 2.17], [6.89, 1.19, 0.5], [8.79, 8.11, 1.07], [8.52, 3.25, 6.28], [2.93, 9.38, 2.63], [7.4, 9.29, 9.98], [0.49, 8.4, 4.67], [1.21, 2.2, 1.85], [6.02, 7.83, 7.1]], "O": [[7.64, 8.1, 6.39], [7.04, 9.22, 3.63], [5.06, 4.88, 9.59], [5.7, 6.06, 7.39], [1.35, 7.86, 6.15], [2.56, 1.43, 0.96], [3.63, 9.74, 9.8], [3.58, 6.9, 0.14], [9.58, 9.12, 4.92], [2.32, 1.38, 9.07], [8.46, 6.39, 1.07], [3.73, 0.09, 3.23], [4.43, 8.41, 2.4], [8.22, 1.99, 1.28], [10.18, 9.46, 7.71], [7.48, 4.1, 10.09], [0.53, 5.07, 6.97], [0.93, 10.11, 9.54], [10.18, 6.87, 8.81], [0.77, 7.74, 10.66], [4.25, 3.8, 1.9], [1.81, 9.35, 3.98], [7.91, 0.05, 6.83], [7.38, 4.18, 2.07], [7.42, 0.34, 9.76], [2.95, 6.01, 2.96], [3.15, 6.14, 6.61], [5.5, 7.37, 5.26], [0.38, 6.65, 4.31], [9.03, 8.78, 10.16], [10.67, 5.34, 1.19], [2.47, 7.67, 8.67], [9.53, 9.08, 2.25], [4.65, 4.61, 4.66], [8.43, 4.85, 7.17], [10.09, 2.93, 5.5], [10.1, 4.48, 9.55], [6.14, 2.04, 3.17], [0.23, 2.48, 7.9], [1.74, 3.75, 2.4], [2.28, 9.5, 1.05], [7.48, 3.13, 4.89], [7.65, 2.54, 7.7], [5.72, 6.1, 1.77], [4.42, 1.15, 5.8], [7.04, 8.69, 0.89], [1.7, 4.47, 4.87], [3.53, 2.47, 3.85], [0.97, 1.38, 3.39], [2.16, 2.17, 6.3], [5.32, 0.69, 8.26], [7.87, 6.48, 3.88], [4.46, 8.71, 7.18], [2.9, 3.77, 8.31], [1.75, 5.18, 9.92], [6.31, 8.74, 8.74], [5.8, 0.13, 1.44], [5.54, 2.29, 0.26], [0.38, 0.43, 5.66], [8.81, 0.94, 3.74], [5.27, 3.34, 7.08], [0.17, 2.56, 0.45], [2.47, 10.28, 6.91], [9.65, 3.53, 2.87]], "Zr": [[0.79, 0.41, 7.68], [6.63, 4.36, 8.26], [3.35, 5.76, 8.86], [9.14, 3.86, 0.7], [1.2, 3.23, 9.48], [4.41, 1.68, 2.04], [2.52, 0.66, 4.82], [3.78, 2.0, 7.6], [0.35, 4.99, 3.09], [5.74, 4.29, 0.68], [5.4, 2.71, 4.94]]}}, "density": {"method": "The volume that VASP's r²SCAN+rVV10 gave after the learned potential's quench.", "known_error": "It was 4% from the measured density (root mean square) in 45 oxide glasses and dense films.", "g_per_cm3": 3.75}, "thermal_conductivity": {"method": "Calculated by the harmonic theory of Allen and Feldman, in r²SCAN+rVV10 without spin, by our plane-wave PAW DFT code. That relaxed the cell's atoms again at its volume, to 0.003 eV/Å, and found its force constants by perturbation theory, at 500 eV and Γ. They were interpolated to 4×4×4 wavevectors, with the long-ranged forces of the Born charges. A mode's diffusivity sums its couplings to the others by the heat flux, and we gave that sum's delta function a Gaussian's standard deviation of 1.4 meV, which is four spacings of the lower half of the modes. The modes have Bose–Einstein statistics, and the structure is frozen at every temperature. Anharmonicity, the long free paths of sound waves, any electrons' heat and a film's interfaces are left out.", "known_error": "It usually reads low, and it failed its check on films. For about 55 bulk oxide glasses at room temperature, it gave a median 0.8 of the measured value, and 0.65 to 1.1 for eight in ten. About a quarter of those were measured as diffusivities, which we multiplied by our own heat capacities. For 19 oxide and nitride films the median was 0.8 too, but that range was 0.5 to 1.6, and it predicted the changes between one laboratory's films no better than assuming none. In–Zn and In–Ga–Zn oxides read 0.45 to 0.75, and no oxide of Hf or Zr could be checked. Other temperatures are nearly unchecked, and the cold values can be much lower still, as Si₃N₄'s was at 100 K.", "at_300_k_w_per_m_k": 1.13, "along_x_y_and_z_at_300_k_w_per_m_k": [1.11, 1.15, 1.13], "by_temperature_w_per_m_k": {"100 K": 0.451, "150 K": 0.697, "200 K": 0.887, "250 K": 1.03, "300 K": 1.13, "400 K": 1.26, "500 K": 1.34, "600 K": 1.39}}, "dielectric_response": {"method": "Perturbation theory in r²SCAN+rVV10 by our DFT code, on a shifted 2×2×2 mesh, with the ions' part from the harmonic modes at Γ. One soft mode can dominate that part in a cell.", "known_error": "These weren't themselves checked against measurements. In 356 oxide cells both constants were a median 2% above those of a method in VASP, whose static constant erred by about 25% against measured oxides. That one was 1.6 to 1.8 times too high for five of nine films with much La or Zr, and only 0.4 to 0.6 of the four highest measured constants, those of Nb₂O₅, SrTa₂O₆, LaLuO₃ and a bismuth borate.", "electronic_dielectric_constant": 3.24, "static_dielectric_constant": 9.93, "mean_born_charges_e": {"Al": 2.81, "O": -2.01, "Zr": 4.54}}, "run_times": ["r²SCAN+rVV10 relaxation, perturbation theory with a field and Allen–Feldman sums in our DFT code (103 atoms): 417 s on 16 vCPUs (AMD EPYC)."]}